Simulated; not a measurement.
{"formula": "ZrPd3", "space_group": "P6_3/mmc", "property": "dilute substitutional solute", "of": {"solute": "Al"}, "method": {"name": "r²SCAN supercell, relaxed in a fixed cell and corrected for its strain", "program": "dft", "known_error": "In pure non-magnetic metals, plain r²SCAN missed 22 measured heats of solution by 0.13 eV on average and up to 0.5, 32 changes of volume by 0.6 Å³ and up to 3.8, with transition metals' the worst, and 18 bindings with a vacancy by 0.07 eV and up to 0.2, and all three heats at saturation were 0.3 to 0.7 eV too high; no compound was checked."}, "notes": ["One atom of Al took the place of one of Zr or Pd in a supercell of 48 atoms that repeats every 9.3 Å, and the atoms were relaxed in the fixed cell. Each of four unlike sites was calculated.", "An element's sites are numbered in the order in which the structure lists them."], "values": {"replaces": "Zr", "site": ["Zr", "2c", "1/3", "2/3", 0.25], "heat_of_solution_from_its_element_eV": -2.39, "chemical_potential_of_the_replaced_atom_for_that_heat_from_its_element_eV": -2.91, "heat_of_solution_at_saturation_eV": -0.15, "change_of_volume_Å3_per_solute_atom": -6.0}, "structure": {"cell": {"a": 5.643, "c": 9.282}, "sites": [["Zr", "2a", 0, 0, 0], ["Zr", "2c", "1/3", "2/3", 0.25], ["Pd", "6g", 0.5, 0, 0], ["Pd", "6h", 0.8304, 0.6608, 0.25]], "relaxed_in": "r²SCAN", "starting_structure": "a measured one from the Crystallography Open Database"}, "ground_state": {"method": "r²SCAN", "program": "dft", "energy_above_hull_meV_per_atom": 0, "magnetic_order": "none"}, "notes_on_the_results": {"notes": ["Its heat of solution on Zr2 is −2.39 eV, counted from fcc Al (space group Fm-3m), so dissolving it gives off heat. That is for the growth of the host that favours the solute most, with a chemical potential, counted from the element at 0 K, of −2.91 eV for Zr, in equilibrium with solid ZrPd₅ (structure by analogy). The heat would be −2.05 eV on Zr1, −0.05 eV on Pd2 and 0.09 eV on Pd1, in the growth that favours each. So those differences needn't be site preferences. The Al prefers the site of Zr2 to that of Pd2 by 3.18 eV where the host is grown poorest in Zr, and the site of Pd2 to that of Zr2 by 0.17 eV where it is poorest in Pd. At saturation the heat on Zr2 is −0.15 eV, with chemical potentials, counted from the elements at 0 K, of −2.03 eV for Al and −2.70 eV for Zr, in equilibrium with solid Zr₃Pd₁₂Al from Alexandria. That heat depends on how stable solid Zr₃Pd₁₂Al really is, for which only a predicted structure was used. With little or no cost even then, it may dissolve far beyond the dilute limit, or form a compound that isn't listed.", "With the Al on Zr2, relaxing moves the nearest atoms: 12 Pd by 0.02 Å inwards. The Al stays on the site, and as nearest neighbours has 12 Pd at 2.80 Å. By the cell's stress and the host's bulk modulus, each atom of Al would shrink the crystal by 6.0 Å³, or 38% of a mean atom's volume. For the fixed cell's strain, 0.02 eV has been taken off its energy there. This state has no moments, and no run started with one on the solute.", "On Zr1 the Al would change the volume by −5.9 Å³, and has 12 Pd at 2.81 Å. On Pd2 it would change the volume by +2.7 Å³, and has 8 Pd at 2.61 to 2.91 Å and 4 Zr at 2.97 to 3.06 Å. On Pd1 it would change the volume by +2.6 Å³, and has 8 Pd at 2.75 Å and 4 Zr at 2.95 to 2.98 Å.", "No site between the atoms was calculated. Each cell was relaxed again after the Al had been pushed 0.3 Å off its place, so that no symmetry could hold it. That gained no more than 0.02 eV. A lower form may still have been missed. Zero-point motion and the entropy of vibrations are left out."]}, "run_times": {"this_property": ["Choice of a supercell: 3 s on 16 vCPUs (AMD EPYC).", "r²SCAN single point, 11 runs: from 13 s (16 atoms, 756 k-points) to 2.2 min (48 atoms, 252 k-points) on 16 vCPUs, summing to 10 min.", "r²SCAN relaxation in a fixed cell, 12 runs (48 atoms, 3×3×3 k-mesh): from 21 s (4 steps) to 87 s (5 steps) on 16 vCPUs, summing to 9.6 min.", "Together these used 5.2 vCPU-hours.", "Its runs, timed or not, include those on the perfect crystal, but not any shared ones behind its elements' energies and its competing phases."]}}